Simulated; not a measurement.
{"formula": "Mo3CoB3", "space_group": "Cmcm", "property": "core-level shift in X-ray photoemission", "of": {"line": "Mo 3d", "reference": "molybdenum, in space group 229"}, "method": {"name": "r²SCAN without spin–orbit coupling, with a core electron lifted to the Fermi level on one atom in a supercell of 70 atoms, and the valence electrons relaxed (ΔSCF). Our own script subtracts the reference crystal's result", "program": "VASP 6.6.1", "known_error": "In our tests on 43 lines of metals it missed the measured shifts by 0.3 eV on average, and Pd's and Pt's in intermetallics were about 0.6 too high."}, "notes": ["The sites of Mo are numbered as the structure lists them, and a value without a site is the mean over its atoms.", "A positive shift is a higher binding energy than the reference's. The initial-state part is from the level's depth in the ground state, and the screening part is positive where the hole is screened less well than in the reference. Satellites, vibrations and surfaces are left out.", "The level's depth is from the crystal's own cell, and the screening part from two runs of the supercell with the same settings, with the hole and without. There the hole's atom is a species of its own, and the others may have softer PAW files.", "The reference was calculated at its measured structure."], "values": {"binding_energy_from_the_fermi_level_eV": 228.01, "binding_energy_shift_eV": 0.11, "initial_state_part_eV": 0.19, "screening_part_eV": -0.08, "binding_energy_from_the_fermi_level_by_site_eV": {"Mo1": 228.04, "Mo2": 228.0}, "binding_energy_shift_by_site_eV": {"Mo1": 0.14, "Mo2": 0.1}, "initial_state_part_by_site_eV": {"Mo1": 0.17, "Mo2": 0.2}, "screening_part_by_site_eV": {"Mo1": -0.03, "Mo2": -0.1}, "counted_from": "the Fermi level", "reference_counted_from": "the Fermi level"}, "structure": {"cell": {"a": 3.152, "b": 8.424, "c": 10.732}, "sites": [["Mo", "4c", 0, 0.0006, 0.25], ["Mo", "8f", 0, 0.2879, 0.107], ["Co", "4a", 0, 0, 0], ["B", "4c", 0, 0.7063, 0.25], ["B", "8f", 0, 0.4147, 0.6027]], "relaxed_in": "r²SCAN", "starting_structure": "a calculated one from the Materials Project"}, "ground_state": {"method": "r²SCAN", "program": "our DFT code", "energy_above_hull_meV_per_atom": 0, "magnetic_order": "none"}, "run_times": {"this_property": ["VASP, r²SCAN ground state with its core levels, 2 runs: 26 s (1 atom, 24×24×24 k-mesh) and 4.2 min (14 atoms, 648 k-points) on 16 vCPUs (AMD EPYC).", "VASP, r²SCAN ΔSCF core-level binding energy from a ground state and a core-hole run, 3 runs: from 4.3 min (27 atoms, 4×4×4 k-mesh) to 23 min (70 atoms, 45 k-points) on 16 vCPUs (AMD EPYC), summing to 48 min.", "Together these used 14 vCPU-hours.", "Its runs, timed or not, include those on its reference."]}}